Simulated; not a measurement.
{"formula": "SrB12H12", "space_group": "P31c", "property": "phonon spectrum", "method": {"name": "harmonic phonons by finite displacements in r²SCAN", "program": "The DFT code for the forces and phonopy 4.13 for the interpolation, with our own scripts for the force constants and sums", "known_error": "In our tests of r²SCAN on insulators without moments, the highest optical frequency at Γ, without any longitudinal shift, was typically 1.3% from the measured one (91 crystals) and the entropy at 298 K 1.2% (62), with nine in ten within about 6 and 4%, but one soft polar mode was 30% too low."}, "notes": ["The force constants are from frozen waves at 4 distinct wavevectors, on a superlattice that is at least 14 Å across.", "The LO–TO splitting is from Born charges and ε∞ found by perturbation theory with r²SCAN.", "The sums over the modes are given whether or not the crystal survives to each temperature, and leave out anharmonicity and thermal expansion.", "An instability between the calculated wavevectors could be missed, as could a weak one to a uniform strain.", "The Debye temperature is that of a Debye spectrum with the same mean frequency, and can lie far from the usual one, which rests on the sound waves.", "The dispersion's lines are in the reciprocal axes of the conventional cell, and run from Γ up to the wave that doubles the primitive cell. A point with * is interpolated, which is least sure for the lowest branches, and can make a real mode imaginary. At ζ = 0 the longitudinal modes have their shift for that direction. Only the lowest and the highest modes are listed, and … stands for the rest.", "The remaining notes are on the crystal's structure and ground state.", "The gap in r²SCAN is typically 20 to 30% too narrow, by our tests."], "structure": {"cell": {"a": 7.039, "c": 11.436}, "sites": [["Sr", "2b", "1/3", "2/3", -0.0002], ["B", "6c", 0.0724, 0.4723, 0.3441], ["B", "6c", 0.137, 0.7327, 0.4003], ["B", "6c", 0.1721, 0.5451, 0.4888], ["B", "6c", 0.2128, 0.7084, 0.2552], ["H", "6c", 0.0005, 0.7801, 0.9217], ["H", "6c", 0.0614, 0.4585, 0.573], ["H", "6c", 0.1119, 0.4466, 0.8207], ["H", "6c", 0.1266, 0.7392, 0.1727]], "relaxed_in": "r²SCAN", "starting_structure": "a calculated one from the Materials Project"}, "values": {"has_imaginary_modes": false, "highest_frequency_cm-1": 2611, "optical_frequencies_at_gamma_cm-1": [54, 54, 109, 109, 113, 113, 117, 123, 125, 150, 150, 153, 170, 170, 179, 548, 548, 548, 550, 550, 557, 557, 558, 558, 561, 594, 594, 596, 596, 599, 599, 601, 603, 603, 603, 687, 689, 690, 690, 694, 694, 694, 706, 728, 728, 735, 735, 745, 748, 762, 762, 763, 764, 764, 765, 766, 767, 774, 775, 781, 781, 782, 782, 787, 787, 794, 794, 800, 802, 809, 809, 813, 813, 819, 820, 876, 878, 884, 884, 887, 887, 912, 915, 937, 937, 938, 938, 938, 941, 955, 956, 956, 958, 958, 959, 963, 963, 965, 965, 972, 973, 988, 988, 989, 989, 997, 998, 1003, 1007, 1014, 1014, 1018, 1018, 1034, 1034, 1036, 1036, 1092, 1092, 1095, 1095, 1110, 1115, 2545, 2545, 2546, 2546, 2550, 2557, 2557, 2558, 2558, 2561, 2565, 2571, 2578, 2578, 2578, 2578, 2586, 2587, 2597, 2597, 2597, 2597, 2610, 2611], "frequencies_at_zone_boundary_cm-1": {"A": [38, 38, 38, 38, 72, 72, 112, 112, 112, 112, 139, 139, 160, 160, 160, 160, 171, 171, 549, 549, 549, 549, 554, 554, 557, 557, 557, 557, 596, 596, 596, 596, 600, 600, 600, 600, 602, 602, 688, 688, 692, 692, 692, 692, 700, 700, 731, 731, 731, 731, 747, 747, 763, 763, 763, 763, 765, 765, 766, 766, 775, 775, 782, 782, 782, 782, 790, 790, 790, 790, 801, 801, 811, 811, 811, 811, 820, 820, 877, 877, 886, 886, 886, 886, 913, 913, 938, 938, 938, 938, 940, 940, 957, 957, 957, 957, 957, 957, 964, 964, 964, 964, 973, 973, 989, 989, 989, 989, 997, 997, 1005, 1005, 1016, 1016, 1016, 1016, 1035, 1035, 1035, 1035, 1094, 1094, 1094, 1094, 1114, 1114, 2546, 2546, 2546, 2546, 2558, 2558, 2558, 2558, 2559, 2559, 2572, 2572, 2579, 2579, 2579, 2579, 2587, 2587, 2597, 2597, 2597, 2597, 2611, 2611], "M": [51, 61, 70, 81, 84, 90, 100, 106, 114, 115, 128, 129, 136, 144, 155, 157, 166, 171, 550, 552, 553, 556, 556, 557, 557, 558, 558, 560, 592, 593, 594, 594, 599, 600, 600, 600, 601, 602, 684, 686, 686, 687, 690, 692, 693, 700, 730, 737, 737, 740, 749, 750, 761, 762, 763, 764, 764, 765, 769, 770, 774, 775, 778, 781, 783, 784, 787, 787, 788, 791, 801, 802, 810, 810, 811, 814, 818, 818, 878, 878, 886, 887, 887, 889, 913, 913, 935, 936, 937, 938, 943, 944, 951, 951, 955, 955, 956, 959, 962, 962, 963, 964, 966, 967, 991, 991, 995, 995, 998, 998, 1003, 1005, 1015, 1016, 1017, 1018, 1034, 1034, 1035, 1036, 1095, 1095, 1096, 1098, 1113, 1114, 2546, 2546, 2547, 2547, 2549, 2549, 2556, 2557, 2563, 2564, 2566, 2568, 2578, 2579, 2584, 2585, 2586, 2586, 2598, 2598, 2602, 2602, 2608, 2608], "L": [59, 59, 65, 65, 84, 84, 105, 105, 119, 119, 129, 129, 137, 137, 160, 160, 167, 167, 550, 550, 555, 555, 556, 556, 557, 557, 560, 560, 593, 593, 594, 594, 599, 599, 601, 601, 602, 602, 685, 685, 687, 687, 691, 691, 696, 696, 733, 733, 738, 738, 750, 750, 761, 761, 764, 764, 765, 765, 770, 770, 774, 774, 779, 779, 784, 784, 787, 787, 789, 789, 802, 802, 810, 810, 812, 812, 818, 818, 878, 878, 886, 886, 888, 888, 913, 913, 936, 936, 937, 937, 944, 944, 951, 951, 955, 955, 957, 957, 963, 963, 963, 963, 967, 967, 991, 991, 995, 995, 998, 998, 1004, 1004, 1016, 1016, 1017, 1017, 1034, 1034, 1035, 1035, 1095, 1095, 1097, 1097, 1114, 1114, 2546, 2546, 2547, 2547, 2549, 2549, 2556, 2556, 2563, 2563, 2567, 2567, 2579, 2579, 2584, 2584, 2586, 2586, 2598, 2598, 2602, 2602, 2608, 2608]}, "dispersion_cm-1": {"(ζ, 0, 0)": {"ζ = 0": [0, 0, 0, 54, 55, 109, 110, 113, 117, 123, 125, 139, 150, 153, 153, 170, 170, "…", 2587, 2597, 2597, 2597, 2602, 2610, 2611], "ζ = 1/4*": [32, 39, 62, 65, 81, 98, 107, 111, 114, 116, 118, 133, 144, 153, 154, "…", 2598, 2599, 2602, 2609, 2610], "ζ = 1/2": [51, 61, 70, 81, 84, 90, 100, 106, 114, 115, 128, 129, 136, 144, 155, "…", 2598, 2602, 2602, 2608, 2608]}, "(ζ, ζ, 0)": {"ζ = 0": [0, 0, 0, 54, 55, 109, 110, 113, 117, 123, 125, 139, 150, 153, 153, 170, 170, "…", 2587, 2597, 2597, 2597, 2602, 2610, 2611], "ζ = 1/3*": [66, 66, 69, 84, 84, 84, 106, 106, 112, 112, 126, 133, 138, 142, 142, 164, 166, 166, 553, 553, 554, 556, "…", 2585, 2585, 2600, 2600, 2601, 2601, 2607, 2607], "ζ = 1/2": [51, 61, 70, 81, 84, 90, 100, 106, 114, 115, 128, 129, 136, 144, 155, "…", 2598, 2602, 2602, 2608, 2608]}, "(0, 0, ζ)": {"ζ = 0": [0, 0, 0, 54, 54, 109, 109, 113, 113, 117, 125, 134, 150, 150, 170, 170, 170, 179, 548, 548, 548, 550, 550, 557, 557, "…", 2587, 2587, 2597, 2597, 2597, 2597, 2611, 2611], "ζ = 1/4*": [20, 20, 38, 50, 50, 100, 110, 110, 113, 113, 135, 136, 153, 153, 167, 167, 170, 176, 548, 548, 550, 550, 550, "…", 2587, 2587, 2597, 2597, 2597, 2597, 2611, 2611], "ζ = 1/2": [38, 38, 38, 38, 72, 72, 112, 112, 112, 112, 139, 139, 160, 160, 160, 160, 171, 171, 549, 549, 549, 549, 554, 554, 557, 557, 557, 557, 596, 596, 596, 596, 600, 600, 600, 600, 602, 602, 688, 688, 692, 692, 692, 692, 700, 700, "…", 2572, 2572, 2579, 2579, 2579, 2579, 2587, 2587, 2597, 2597, 2597, 2597, 2611, 2611]}}, "density_of_states": {"bin_width_cm-1": 200, "percent_of_modes": [12, 0, 11, 24, 27, 11, 0, 0, 0, 0, 0, 0, 14, 2]}, "mean_frequency_cm-1": 1019, "mean_frequency_by_element_cm-1": {"Sr": 99, "B": 726, "H": 1388}, "debye_temperature_of_the_mean_frequency_K": 1954, "widest_gap_cm-1": 1430, "branch_groups": [{"branches": 18, "range_cm-1": [0, 179], "kinetic_energy_percent": {"B": 58, "Sr": 33}}, {"branches": 10, "range_cm-1": [548, 561], "kinetic_energy_percent": {"B": 86, "H": 14}}, {"branches": 10, "range_cm-1": [592, 603], "kinetic_energy_percent": {"B": 90, "H": 10}}, {"branches": 8, "range_cm-1": [684, 706], "kinetic_energy_percent": {"B": 70, "H": 30}}, {"branches": 6, "range_cm-1": [728, 750], "kinetic_energy_percent": {"B": 59, "H": 41}}, {"branches": 20, "range_cm-1": [761, 803], "kinetic_energy_percent": {"B": 61, "H": 39}}, {"branches": 6, "range_cm-1": [809, 820], "kinetic_energy_percent": {"B": 54, "H": 46}}, {"branches": 6, "range_cm-1": [876, 889], "kinetic_energy_percent": {"B": 58, "H": 42}}, {"branches": 2, "range_cm-1": [912, 915], "kinetic_energy_percent": {"H": 64, "B": 36}}, {"branches": 18, "range_cm-1": [935, 973], "kinetic_energy_percent": {"H": 62, "B": 38}}, {"branches": 8, "range_cm-1": [988, 1007], "kinetic_energy_percent": {"H": 71, "B": 29}}, {"branches": 4, "range_cm-1": [1014, 1018], "kinetic_energy_percent": {"H": 77, "B": 23}}, {"branches": 4, "range_cm-1": [1034, 1036], "kinetic_energy_percent": {"H": 83, "B": 17}}, {"branches": 4, "range_cm-1": [1092, 1098], "kinetic_energy_percent": {"H": 60, "B": 40}}, {"branches": 2, "range_cm-1": [1110, 1115], "kinetic_energy_percent": {"H": 64, "B": 36}}, {"branches": 18, "range_cm-1": [2545, 2587], "kinetic_energy_percent": {"H": 91}}, {"branches": 6, "range_cm-1": [2597, 2611], "kinetic_energy_percent": {"H": 91}}], "zero_point_energy_meV_per_atom": 189.5, "vibrational_free_energy_meV_per_atom": {"50 K": 189, "100 K": 189, "200 K": 185, "298 K": 179, "600 K": 143, "1000 K": 56}, "vibrational_entropy_J_per_K_mol_atoms": {"50 K": 0.8, "100 K": 2.1, "200 K": 4.4, "298 K": 7.1, "600 K": 16.0, "1000 K": 25.4}, "isochoric_heat_capacity_J_per_K_mol_atoms": {"50 K": 1.4, "100 K": 2.5, "200 K": 5.0, "298 K": 8.8, "600 K": 16.3, "1000 K": 20.3}, "isochoric_specific_heat_at_298_K_J_per_g_K": 0.955, "mean_on_site_force_constant_N_per_m": {"Sr": 62, "B": 447, "H": 152}, "rms_displacement_along_one_axis_at_298_K_Å": {"Sr": 0.123, "B": 0.122, "H": 0.181}, "rms_displacement_along_one_axis_at_0_K_Å": {"Sr": 0.048, "B": 0.063, "H": 0.135}, "rms_displacement_by_axis_at_298_K_Å": {"Sr": {"c": 0.114, "perpendicular to c": 0.127}, "B": {"c": 0.119, "perpendicular to c": 0.123}, "H": {"c": 0.176, "perpendicular to c": 0.184}}}, "ground_state": {"method": "r²SCAN", "program": "dft", "energy_above_hull_meV_per_atom": 0, "magnetic_order": "none"}, "notes_on_the_results": {"notes": ["The optical frequencies at Γ are without the shift of the longitudinal modes, which takes none above the highest.", "The zone's boundary is listed only where a wave doubles the cell. The softest mode there has 51% of its kinetic energy on B and 43% on Sr, and moves the atoms mostly perpendicular to c."]}, "run_times": {"this_property": ["r²SCAN single point (50 atoms, 24 k-points): 26 s on 4 vCPUs (AMD EPYC).", "r²SCAN single point, 225 runs: from 7 s (50 atoms, 24 k-points) to 30 s (100 atoms, 12 k-points) on 16 vCPUs, summing to 62 min.", "r²SCAN DFPT permittivity and Born charges with their ground state (50 atoms, 32 k-points, further k-points of its own for the field's response): 20 s on 16 vCPUs (AMD EPYC).", "phonopy, phonon spectrum and thermal properties from given force constants (50 atoms): 20 s on 4 vCPUs (AMD EPYC).", "phonopy, phonon density of states from given force constants (50 atoms): 7 s on 4 vCPUs (AMD EPYC).", "phonopy, phonon dispersion from given force constants (50 atoms): 4 s on 4 vCPUs (AMD EPYC).", "Together these used 17 vCPU-hours."]}}